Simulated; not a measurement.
{"formula": "Y2Si2O7", "space_group": "C2/m", "property": "point defect", "of": {"defect": "Cl on O's site", "site": ["O", "2c", 0, 0, 0.5]}, "method": {"name": "DD-RSH-CAM supercell at one k-point, with the atoms held where r²SCAN left them after a search in PBEsol, and corrected for its size", "program": "VASP 6.6.1, with our DFT code for the band gap and the permittivities, and pydefect 0.10.1 for the correction", "known_error": "Seventeen donors' levels were 0.19 eV from measured ones on average, but the six deeper than 0.1 eV were 0.4 off and the worst 1.7."}, "notes": ["The study in r²SCAN has these doubts. A charge more negative than −1 would be unusual for this defect, and isn't counted. Its last electrons may be trapped on the host's atoms beside it. Whether a charge more negative than −1 is stable isn't known, since that turns on an energy that this method can't give. The hybrid ran only on its structures, so a level beside a charge of −2 isn't settled here either.", "In our tests on nine oxides of Zn, Cd or main-group metals, DD-RSH-CAM's gap was always wider than the measured one, by 0.7 eV on average. So this gap may be too wide, and levels may lie nearer one edge or both than is given.", "The remaining notes are on the crystal's structure and ground state.", "The gap in r²SCAN is typically 20 to 30% too narrow, by our tests."], "caution": "Some of these results are doubtful; see the notes after them.", "values": {"host_band_gap_eV": 8.63, "stable_charges": [1, -1], "further_charges_may_be_stable": true, "transition_levels": [{"charges": "+1/-1", "above_valence_band_eV": 7.5, "below_conduction_band_eV": 1.13}]}, "structure": {"cell": {"a": 6.884, "b": 8.992, "c": 4.732, "beta": 101.8}, "sites": [["Y", "4g", 0, 0.3065, 0], ["Si", "4i", 0.2179, 0, 0.4128], ["O", "2c", 0, 0, 0.5], ["O", "4i", 0.3798, 0, 0.7144], ["O", "8j", 0.2357, 0.1489, 0.2224]], "relaxed_in": "r²SCAN", "starting_structure": "a measured one from the Crystallography Open Database"}, "ground_state": {"method": "r²SCAN", "program": "our DFT code", "energy_above_hull_meV_per_atom": 0, "magnetic_order": "none"}, "notes_on_the_results": {"notes": ["Charges from +1 to −3 were calculated, in a supercell of 66 atoms whose images lie 9.5 Å apart. There, at one mean-value k-point, away from Γ, VASP relaxed 19 defect structures with PBEsol, and then, with r²SCAN, the best at each charge that the defect held. A relaxation stops, often at its first step in the second functional, once it is predicted to gain under 4 meV more in the first or 8 meV in the second, and that gain is counted. One that runs out of steps may have up to 50 meV left. The size correction (after Kumagai and Oba) uses a static permittivity of 8.1 to 9.4 by axis. Of three sites it is on the one that is lowest at a charge of +1, by 0.55 and 0.97 eV in PBEsol. Its other charges were started only there, and on another site its levels may differ.", "VASP then ran DD-RSH-CAM on six of the defect's structures and on the perfect cell, with the atoms held. Those are the states that were stable in r²SCAN or might become so, and the hybrid hasn't tested any other charge. The valence-band top is the perfect cell's highest level, moved by r²SCAN's step from its k-point to the true top, and the gap of 8.6 eV is DD-RSH-CAM's by our DFT code. DD-RSH-CAM's share of exact exchange falls from 100% at short range to 33% at long range, which is the inverse of the crystal's electronic permittivity, and is half way between at 0.3 Å.", "As the Fermi level rises through the gap, the defect's charge seems to go from +1 to −1, then −2, then −3. (+1/−1) lies 7.50 eV above the valence-band top and 1.13 eV below the conduction-band bottom. It takes more than one electron at once (negative U), and there the charge 0 lies 0.43 eV higher. (−1/−2) isn't settled, and came out 7.77 eV above the valence-band top and 0.87 eV below the conduction-band bottom. (−2/−3) isn't settled, and came out 7.92 eV above the valence-band top and 0.71 eV below the conduction-band bottom.", "Counting from the valence-band top, the study from r²SCAN's energies, in HSE06's gap of 6.6 eV, has (+1/−1) at 5.82 eV; (−1/−2) at 6.17 eV; (−2/−3) at 6.30 eV. That puts (+1/−1) 0.78 eV, (−1/−2) 0.43 eV and (−2/−3) 0.29 eV below HSE06's conduction-band bottom. Not all of that study's levels are settled.", "At a charge of +1, it has 2 Si at 2.59 Å, 6 O at 2.78 to 3.11 Å and 2 Y at 3.09 Å, where O had 2 Si at 1.64 Å and 6 O at 2.60 to 2.65 Å, and lies 0.6 Å off the site, and 2 Si atoms have moved 0.9 Å away from the defect's site. At a charge of −1, it has 2 Y at 2.54 Å, 6 O at 2.57 to 2.88 Å and 2 Si at 2.58 to 2.61 Å, where O had 2 Si at 1.64 Å and 2 O at 2.65 Å, and lies 2.0 Å off the site. At a charge of −2, with one unpaired electron and 52% of the atoms' spin on two Si, it has 2 Y at 2.57 Å, 2 Si at 2.59 Å and 8 O at 2.64 to 3.11 Å, where O had 2 Si at 1.64 Å and 4 O at 2.60 to 2.65 Å, and lies 1.8 Å off the site. At a charge of −3, it has 2 Y at 2.57 Å, 2 Si at 2.63 Å and 6 O at 2.67 to 3.05 Å, where O had 2 Si at 1.64 Å and 4 O at 2.60 to 2.65 Å, and lies 1.7 Å off the site.", "At a charge of −2, DD-RSH-CAM leaves a force of 0.8 eV/Å, net of any in the perfect cell, on an atom, so that state might gain up to some tenths of an eV by relaxing.", "At a charge of −1 and −3 at least one starting structure didn't settle, or rearranged the whole cell, and is left out.", "At a charge of −1 it has moved so far that it is really an interstitial beside a vacancy. Only the nearest neighbours are listed, so longer bonds may be left out."]}, "run_times": {"this_property": ["Our DFT code, r²SCAN DFPT permittivity and Born charges with their ground state (11 atoms, 75 k-points, 75-point k-mesh for the density and further k-points of its own for the field's response): 7 s on 16 vCPUs (AMD EPYC).", "Our DFT code, RPA@r²SCAN dielectric matrix at one q-point with its ground state (11 atoms, 3 k-points, 1,287 empty bands, 150 eV screening cutoff): 9 s on 16 vCPUs (AMD EPYC).", "Our DFT code, DD-RSH-CAM single point (11 atoms, 36 k-points): 20 s on 16 vCPUs (AMD EPYC).", "Our DFT code, DD-RSH-CAM's screened stand-in single point with band energies (11 atoms, 36 k-points, bands at 2 k-points): 28 s on 16 vCPUs (AMD EPYC).", "Our DFT code, r²SCAN single point (11 atoms, 75 k-points): 4 s on 4 vCPUs (AMD EPYC).", "Our DFT code, HSE06 single point with band energies (11 atoms, 36 k-points, bands at 2 k-points): 18 s on 16 vCPUs (AMD EPYC).", "Our DFT code, r²SCAN single point with band energies (11 atoms, 150 k-points, bands at 4 k-points): 4 s on 4 vCPUs (AMD EPYC).", "Our DFT code, r²SCAN DFPT Γ-point phonons, permittivity and Born charges with their ground state (11 atoms, 75 k-points, 75-point k-mesh for the density and further k-points of its own for the field's response): 20 s on 16 vCPUs (AMD EPYC).", "pydefect, finite-size charge corrections, 31 runs: 2 to 4 s each on 4 vCPUs, summing to 84 s.", "Its runs, timed or not, include those on the perfect crystal, and the semilocal search for the defect's structures."]}}